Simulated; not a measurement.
{"formula": "C12H14O2S", "space_group": "P2_1", "property": "electric field gradients and quadrupole couplings", "method": {"name": "r²SCAN+rVV10", "program": "dft", "known_error": "In our tests on 74 crystals, 83 quadrupole couplings of various elements lay typically 10% from the measured ones, and within 25% four times in five, though small ones can be far off."}, "notes": ["The gradients are for atoms at rest. Vzz is the tensor's principal value of largest size. A coupling is the size of eQVzz/h, for the isotope's tabulated quadrupole moment Q (Stone, IAEA, INDC(NDS)-0833, 2021). A site's number counts its element's sites in the structure's order.", "Our tests had no ²H. Where water or a CH₃, NH₃ or NH₄ group turns, a measured coupling is an average, and can be far smaller.", "The remaining notes are on the crystal's structure and ground state.", "In a crystal of molecules, the gap in r²SCAN+rVV10 was typically 35 to 45% narrower than by G₀W₀ in our tests."], "caution": "Some of these results are doubtful; see the notes after them.", "structure": {"cell": {"a": 8.202, "b": 5.803, "c": 11.081, "beta": 105.36}, "sites": [["C", "2a", 0.0109, 0.016, 0.2501], ["C", "2a", 0.0074, 0.8192, 0.1613], ["C", "2a", 0.0026, 0.9223, 0.615], ["C", "2a", 0.1412, 0.2856, 0.4152], ["C", "2a", 0.1351, 0.6526, 0.7746], ["C", "2a", 0.1483, 0.0827, 0.3503], ["C", "2a", 0.1435, 0.8522, 0.708], ["C", "2a", 0.1623, 0.6768, 0.1668], ["C", "2a", 0.295, 0.7918, 0.1101], ["C", "2a", 0.3666, 0.0172, 0.1735], ["C", "2a", 0.4347, 0.6162, 0.1131], ["C", "2a", 0.4588, 0, 0.3115], ["H", "2a", 0.0046, 0.0822, 0.565], ["H", "2a", 0.1183, 0.5192, 0.1143], ["H", "2a", 0.2499, 0.3335, 0.4904], ["H", "2a", 0.2235, 0.6268, 0.2636], ["H", "2a", 0.2413, 0.5974, 0.8499], ["H", "2a", 0.2317, 0.8355, 0.0127], ["H", "2a", 0.2577, 0.9547, 0.7291], ["H", "2a", 0.2677, 0.1481, 0.1591], ["H", "2a", 0.3855, 0.4713, 0.0516], ["H", "2a", 0.4579, 0.0828, 0.1255], ["H", "2a", 0.4373, 0.3761, 0.6709], ["H", "2a", 0.4596, 0.1935, 0.9154], ["H", "2a", 0.5065, 0.1683, 0.35], ["H", "2a", 0.4834, 0.5478, 0.2079], ["O", "2a", 0.1233, 0.2785, 0.9196], ["O", "2a", 0.4181, 0.0139, 0.5407], ["S", "2a", 0.333, 0.9073, 0.4168]], "relaxed_in": "r²SCAN+rVV10", "starting_structure": "a measured one from the Crystallography Open Database"}, "values": {"sites": {"C1": {"Vzz_1e21_V_per_m2": 2.2, "asymmetry": 0.33}, "C2": {"Vzz_1e21_V_per_m2": 4.93, "asymmetry": 0.2}, "C3": {"Vzz_1e21_V_per_m2": 3.46, "asymmetry": 0.06}, "C4": {"Vzz_1e21_V_per_m2": 3.04, "asymmetry": 0.22}, "C5": {"Vzz_1e21_V_per_m2": 3.48, "asymmetry": 0.15}, "C6": {"Vzz_1e21_V_per_m2": -2.19, "asymmetry": 0.92}, "C7": {"Vzz_1e21_V_per_m2": 3.3, "asymmetry": 0.01}, "C8": {"Vzz_1e21_V_per_m2": -0.89, "asymmetry": 0.4}, "C9": {"Vzz_1e21_V_per_m2": 0.96, "asymmetry": 0.94}, "C10": {"Vzz_1e21_V_per_m2": 0.98, "asymmetry": 0.72}, "C11": {"Vzz_1e21_V_per_m2": 0.62, "asymmetry": 0.45}, "C12": {"Vzz_1e21_V_per_m2": 2.54, "asymmetry": 0.28}, "H1": {"Vzz_1e21_V_per_m2": 2.85, "asymmetry": 0.05, "isotope": "2H", "quadrupole_coupling_size_MHz": 0.197, "highest_NQR_line_MHz": 0.15}, "H2": {"Vzz_1e21_V_per_m2": 2.69, "asymmetry": 0.03, "isotope": "2H", "quadrupole_coupling_size_MHz": 0.186, "highest_NQR_line_MHz": 0.141}, "H3": {"Vzz_1e21_V_per_m2": 2.85, "asymmetry": 0.05, "isotope": "2H", "quadrupole_coupling_size_MHz": 0.197, "highest_NQR_line_MHz": 0.151}, "H4": {"Vzz_1e21_V_per_m2": 2.62, "asymmetry": 0.02, "isotope": "2H", "quadrupole_coupling_size_MHz": 0.181, "highest_NQR_line_MHz": 0.136}, "H5": {"Vzz_1e21_V_per_m2": 2.86, "asymmetry": 0.03, "isotope": "2H", "quadrupole_coupling_size_MHz": 0.198, "highest_NQR_line_MHz": 0.15}, "H6": {"Vzz_1e21_V_per_m2": 2.66, "asymmetry": 0.01, "isotope": "2H", "quadrupole_coupling_size_MHz": 0.184, "highest_NQR_line_MHz": 0.138}, "H7": {"Vzz_1e21_V_per_m2": 2.89, "asymmetry": 0.07, "isotope": "2H", "quadrupole_coupling_size_MHz": 0.2, "highest_NQR_line_MHz": 0.153}, "H8": {"Vzz_1e21_V_per_m2": 2.74, "asymmetry": 0.02, "isotope": "2H", "quadrupole_coupling_size_MHz": 0.189, "highest_NQR_line_MHz": 0.143}, "H9": {"Vzz_1e21_V_per_m2": 2.76, "asymmetry": 0.01, "isotope": "2H", "quadrupole_coupling_size_MHz": 0.191, "highest_NQR_line_MHz": 0.144}, "H10": {"Vzz_1e21_V_per_m2": 2.74, "asymmetry": 0.03, "isotope": "2H", "quadrupole_coupling_size_MHz": 0.189, "highest_NQR_line_MHz": 0.143}, "H11": {"Vzz_1e21_V_per_m2": 2.73, "asymmetry": 0.03, "isotope": "2H", "quadrupole_coupling_size_MHz": 0.188, "highest_NQR_line_MHz": 0.143}, "H12": {"Vzz_1e21_V_per_m2": 2.74, "asymmetry": 0.02, "isotope": "2H", "quadrupole_coupling_size_MHz": 0.19, "highest_NQR_line_MHz": 0.143}, "H13": {"Vzz_1e21_V_per_m2": 2.55, "asymmetry": 0.03, "isotope": "2H", "quadrupole_coupling_size_MHz": 0.176, "highest_NQR_line_MHz": 0.134}, "H14": {"Vzz_1e21_V_per_m2": 2.72, "asymmetry": 0.04, "isotope": "2H", "quadrupole_coupling_size_MHz": 0.188, "highest_NQR_line_MHz": 0.143}, "O1": {"Vzz_1e21_V_per_m2": -18.1, "asymmetry": 0.28, "Vzz_axis": "at 89° to its shortest bond (to C)", "isotope": "17O", "quadrupole_coupling_size_MHz": 11.2, "highest_NQR_line_MHz": 3.32}, "O2": {"Vzz_1e21_V_per_m2": 16.0, "asymmetry": 0.28, "Vzz_axis": "towards a neighbouring S", "isotope": "17O", "quadrupole_coupling_size_MHz": 9.91, "highest_NQR_line_MHz": 2.93}, "S": {"Vzz_1e21_V_per_m2": -18.5, "asymmetry": 0.28, "isotope": "33S", "quadrupole_coupling_size_MHz": 31.1, "highest_NQR_line_MHz": 15.7}}}, "ground_state": {"method": "r²SCAN+rVV10", "program": "dft", "energy_above_hull_meV_per_atom": 178, "magnetic_order": "none"}, "notes_on_the_results": {"notes": ["By Löwdin's projections, O1's p orbital along the axis of Vzz holds 1.86 electrons, and the two across it 1.44 each on average; O2's p orbital along the axis of Vzz holds 1.38 electrons, and the two across it 1.80 each on average. These counts move charge from anions to cations, so they compare only between sites with like neighbours, and to about 0.03 electron. In our tests such counts followed large changes of a gradient, but not always those of about 10%.", "Where the asymmetry is near 1, Vzz's sign and axis say little.", "The remaining notes are on the crystal's structure and ground state.", "Its volume ends 6% smaller than in the measured structure from which it began. The calculation leaves out thermal and zero-point expansion."]}, "run_times": {"this_property": ["r²SCAN+rVV10 single point with electric field gradients (58 atoms, 80 k-points): 21 s on 16 vCPUs (Intel Xeon).", "r²SCAN+rVV10 single point (58 atoms, 80 k-points): 56 s on 16 vCPUs (Intel Xeon).", "Together these used 21 vCPU-minutes."]}}